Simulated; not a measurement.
{"formula": "Ca5(BO3)3F", "space_group": "Cm", "property": "surface energy and band edges", "of": {"face": "(0 2 1)", "terminations": ["Ca, with O at 0.43 Å beneath it as cut", "2 Ca, with O at 0.40 Å beneath it as cut"]}, "method": {"name": "r²SCAN on a slab", "program": "dft"}, "notes": ["The cut parts a slightly buckled plane of atoms, and a face that ends in the whole plane can have very different values.", "The cut breaks 16.9 Ca–O (2.28 to 2.54 Å) and 1.4 Ca–F (2.36 Å) bonds per nm², besides 1.4 Ca–O (3.00 Å) contacts, for the two new faces together.", "The slab's two sides differ, so its energy and stress are their means, and any pair of numbers is in the order of the terminations.", "The slab is bare and stoichiometric. A learned potential (PET-OMat) chose its cut and starting positions, from which r²SCAN relaxed it, with its middle held.", "The remaining notes are on the crystal's structure and ground state.", "The gap in r²SCAN is typically 20 to 30% too narrow, by our tests."], "caution": "Some of these results are doubtful; see the notes after them.", "values": {"mean_surface_energy_J_per_m2": null, "ionisation_energy_eV": null, "electron_affinity_eV": null}, "structure": {"cell": {"a": 8.122, "b": 16.041, "c": 3.534, "beta": 100.77}, "sites": [["Ca", "2a", 0, 0, 0], ["Ca", "4b", 0.112, 0.3824, 0.2933], ["Ca", "4b", 0.235, 0.1783, 0.6357], ["B", "2a", 0.3542, 0, 0.6758], ["B", "4b", 0.4194, 0.304, 0.0495], ["O", "2a", 0.1822, 0, 0.5869], ["O", "4b", 0.0569, 0.1453, 0.06], ["O", "4b", 0.2639, 0.3272, 0.8476], ["O", "4b", 0.4321, 0.2282, 0.2368], ["O", "4b", 0.4413, 0.0742, 0.7212], ["F", "2a", 0.7952, 0, 0.3928]], "relaxed_in": "r²SCAN", "starting_structure": "a measured one from the Crystallography Open Database", "slab": {"atoms": 108, "thickness_A": 19.1, "surface_cell": {"a": 8.12, "b": 9.38, "gamma": 111.3}}}, "ground_state": {"method": "r²SCAN", "program": "dft", "energy_above_hull_meV_per_atom": 4, "magnetic_order": "none"}, "notes_on_the_results": {"notes": ["More than 3.5 Å below the face, neighbouring atoms move 0.6 Å against each other as the slab relaxes, so it may no longer be a piece of this crystal. So its figures are unreliable, and none is given as a value."], "on_the_method": {"known_error": "None applies, since it gives no value."}}, "run_times": {"this_property": ["The learned potential PET-OMat, first guess at the structure, which DFT may not use (18 atoms): 9 s on 4 vCPUs (AMD EPYC).", "The learned potential PET-OMat, screening and relaxations of candidate slabs, 6 runs (at most 128 atoms): from 89 s (1 face) to 8.1 min (13 faces) on 16 vCPUs, summing to 25 min.", "r²SCAN single point, 15 runs: from 21 s (72 atoms, 4 k-points, cell with vacuum) to 7.5 min (108 atoms, 42 k-points, cell with vacuum) on 16 vCPUs (AMD EPYC), summing to 29 min.", "r²SCAN single point, 6 runs (18 atoms): from 13 s (63 k-points) to 37 s (81 k-points) on 4 vCPUs, summing to 2.4 min.", "r²SCAN relaxation in a fixed cell, 4 runs (4 k-points, cell with vacuum): from 33 s (72 atoms, 6 steps) to 71 s (108 atoms, 9 steps) on 16 vCPUs, summing to 3.5 min.", "r²SCAN single point with band energies, 2 runs (108 atoms, 9 k-points, cell with vacuum): 2.9 min (bands at 17 k-points) and 3.2 min (bands at 20 k-points) on 16 vCPUs (AMD EPYC).", "r²SCAN single point with band energies, 2 runs (18 atoms, bands at 1 k-point): 13 s (24 k-points) and 16 s (45 k-points) on 4 vCPUs (AMD EPYC).", "HSE06 single point with band energies (18 atoms, 24 k-points, bands at 1 k-point): 27 s on 16 vCPUs (Intel Xeon).", "HSE06 single point (72 atoms, 4 k-points, cell with vacuum): 30 min on 16 vCPUs (AMD EPYC).", "Together these used 25 vCPU-hours.", "These runs were for 6 cuts of its faces together."]}}